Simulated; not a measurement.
{"formula": "ZrV2", "space_group": "Imma", "property": "relaxed structure and ground state", "method": {"name": "r²SCANh", "program": "dft", "in_general": "The crystal is relaxed with density functional theory in a plane-wave PAW code, using r²SCANh, a hybrid of r²SCAN with a tenth of exact exchange, with spin. DFT starts from a learned potential's guess (PET-MAD or PET-OMat) where that lies near the starting structure, and from the starting structure too where the guess goes far. A few collinear magnetic orders are tried wherever a moment survives, and the relaxation keeps the starting symmetry unless such an order lowers it. All this is at 0 K, for perfectly ordered crystals, without zero-point energy, spin–orbit coupling, a Hubbard U or long-range dispersion forces. Here r²SCAN relaxes each crystal first and searches its magnetic orders. r²SCANh then relaxes it again on a coarser k-mesh, and its energy is corrected to the usual mesh by the change that r²SCAN shows between the two. That leaves an error of about 2 meV per atom in an insulator, and up to 20 in a metal. Where both functionals give a crystal no moments and a gap of over 0.15 eV, and r²SCAN shows that the coarser mesh displaces its structure, that is corrected in the same way.", "caveats": ["In a magnetic alloy or element, r²SCANh has several states of the d orbitals, and one of lower symmetry may lie below this one. In our tests in HSE06 one did in four of eight such metals, by 0.04 to 0.21 eV per atom."]}, "notes": ["In a magnetic alloy or element, r²SCANh has several states of the d orbitals, and one of lower symmetry may lie below this one. In our tests in HSE06 one did in four of eight such metals, by 0.04 to 0.21 eV per atom.", "r²SCANh began from r²SCAN's result, and ran on a coarser k-mesh. Its energy is corrected to the usual mesh by the change that r²SCAN shows between the two, which in a metal leaves it uncertain by 5 to 20 meV per atom."], "structure": {"cell": {"a": 4.985, "b": 5.354, "c": 7.915}, "sites": [["Zr", "4e", 0, 0.25, 0.6255], ["V", "4a", 0, 0, 0], ["V", "4c", 0.25, 0.25, 0.25]], "relaxed_in": "r²SCANh", "starting_structure": "a measured one from the Crystallography Open Database", "before_relaxation": {"space_group": "Fd-3m", "origin_choice": 2, "cell": {"a": 7.439}, "sites": [["Zr", "8a", 0.125, 0.125, 0.125], ["V", "16d", 0.5, 0.5, 0.5]]}}, "values": {"volume_Å3_per_atom": 17.6, "density_g_per_cm3": 6.07, "formation_energy_eV_per_atom": -0.018, "band_gap_eV": 0.0, "magnetic_order": "ferrimagnetic", "net_spin_moment_μB_per_formula_unit": 0.14, "largest_atomic_spin_moment_μB": 1.7}, "measured": ["Measured at an unlisted temperature, in space group Fd-3m: a = 7.439 Å (Physica Status Solidi, Sectio A: Applied Research 31, 655, 1975; COD 1539828). The relaxed volume is 2.6% larger. The relaxed crystal is less symmetric than the measured one: its cell's shape differs by strains of up to 6.2%."], "notes_on_the_results": {"notes": ["Relaxed ZrV₂: space group Imma, 6 atoms in the primitive cell, 17.60 Å³ per atom, 6.07 g/cm³", "The crystal began in space group Fd-3m with 6 atoms in the primitive cell, and lost some of that symmetry.", "Neighbours: Zr has 12 V at 3.00 to 3.25 Å and 4 Zr (2 at 3.18 and 2 at 3.33 Å). V1 has 6 V (2 at 2.68 and 4 at 2.69 Å) and 6 Zr (4 at 3.00 and 2 at 3.25 Å) [icosahedron]. V2 has 6 V (2 at 2.49 and 4 at 2.69 Å) and 6 Zr (4 at 3.11 and 2 at 3.22 Å) [icosahedron].", "Formation energy: −0.018 eV per atom, from ω-Zr (space group P6/mmm; r²SCANh puts this form 13 meV per atom lower than hcp Zr) and bcc V (space group Im-3m, ferromagnetic in the lowest state that our search found in r²SCANh, unlike the real metal).", "Magnetism: undecided, since the lowest states are too close to rank with confidence. One has a net moment of 0.8 μB per formula unit, and the results here are for another, which is ferrimagnetic, with a net moment of 0.14 μB per formula unit (μ₀M = 0.030 T). That doubt is from r²SCAN's search. Spins are parallel out to 2.68 Å, and opposed in all of the V1–V2 pairs at 2.69 Å. The moments within atomic spheres, whose radii are about 0.4 of each atom's shortest bond and so grow with it, are V1 −1.58, V2 1.70 μB. This order is the lowest that a search in r²SCAN found from seven collinear starts. In r²SCAN itself, the best order with opposed spins lies 35 meV per V below parallel spins.", "r²SCAN had relaxed the crystal to 17.02 Å³ per atom.", "Band gap (r²SCANh): none, so it is a metal."], "on_the_method": {"caveats": ["Its ground state is ferrimagnetic by opposed spins, unequal in size or number, on sites that are all alike in the starting structure."]}}, "run_times": {"this_calculation": ["r²SCAN single point, 14 runs: from 6 s (6 atoms, 8×8×8 k-mesh, light settings) to 1.9 min (12 atoms, 216 k-points, spin-polarised, light settings) on 4 vCPUs (Intel Xeon), summing to 5.9 min.", "r²SCAN single point (6 atoms, 10×10×10 k-mesh, spin-polarised): 8 s on 16 vCPUs (AMD EPYC).", "r²SCAN relaxation (6 atoms, 7×7×7 k-mesh, 5 steps): 9 s on 4 vCPUs (Intel Xeon).", "r²SCAN relaxation, 2 runs (6 atoms, 7×7×7 k-mesh, spin-polarised): 19 s (7 steps) and 23 s (6 steps) on 16 vCPUs.", "r²SCAN single point (12 atoms, 216 k-points, spin-polarised, light settings): 2.7 min on 4 vCPUs (Intel Xeon).", "r²SCANh single point, 3 runs (6 atoms, 5×5×5 k-mesh): from 16 s to 4.3 min (spin-polarised) on 16 vCPUs (Intel Xeon), summing to 6.5 min.", "r²SCANh relaxation, 2 runs (6 atoms, 5×5×5 k-mesh, spin-polarised): 2.1 min (2 steps) and 17 min (13 steps) on 16 vCPUs (AMD EPYC).", "Together these used 7.7 vCPU-hours."]}}